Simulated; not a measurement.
{"formula": "Ni7Ge", "space_group": "P-6m2", "property": "magnetocrystalline anisotropy and orbital moments", "method": {"name": "r²SCAN with spin–orbit coupling, in the projected form, by second variation, summed by tetrahedra, without the spins' canting", "program": "dft", "known_error": "On 20 ferromagnetic metals in our tests, given their measured structures and orders, it had the measured easy direction for 16 and the anisotropy constant within a factor of two for 10, but another order can reverse its sign. r²SCAN has no unique form for spins that can tilt. On 60 random magnets with small cells, in the DFT code but with smearing, older PAW data and coarser k-meshes, the spin–orbit part in its multicollinear form, which we trust less, differed from the projected form's by a median of 21%, and had the other sign for 6."}, "notes": ["The anisotropy field is 2K/M, the magnetic hardness is √(K/μ₀M²), and the bound on the energy product is for a coercivity as large as that field.", "The anisotropy is for 0 K, and includes the dipolar energy. We haven't tested the orbital moments against measurements.", "An element's sites are numbered as they come in the structure.", "The remaining notes are on the crystal's structure and ground state.", "r²SCAN can give a metal moments that are too large, or that the real one lacks, and can choose the wrong order."], "caution": "The crystal's structure or ground state is in some doubt; see the notes after the results.", "structure": {"cell": {"a": 4.951, "c": 4.074}, "sites": [["Ni", "1a", 0, 0, 0], ["Ni", "3j", 0.5031, 0.4969, 0], ["Ni", "3k", 0.8344, 0.1656, 0.5], ["Ge", "1d", "1/3", "2/3", 0.5]], "relaxed_in": "r²SCAN", "starting_structure": "a calculated one from the Alexandria database"}, "values": {"anisotropy_constant_MJ_per_m3": 0.25, "anisotropy_energy_meV_per_magnetic_atom": 0.019, "easy_axis": "c", "direction_is_clear_of_the_k_point_error": true, "anisotropy_field_T": 1.3, "magnetic_hardness_parameter": 1.11, "bound_on_the_energy_product_kJ_per_m3": 51, "spin_magnetisation_T": 0.51, "orbital_moments_μB": {"spins along c": {"Ni1": 0.071, "Ni2": 0.037, "Ni3": 0.036}, "spins along a": {"Ni1": 0.065, "Ni2": 0.039, "Ni3": 0.032}}}, "ground_state": {"method": "r²SCAN", "program": "dft", "energy_above_hull_meV_per_atom": 53, "magnetic_order": "ferromagnetic"}, "notes_on_the_results": {"notes": ["Spin–orbit coupling is added to the collinear state by second variation. In r²SCAN the spin moments within atomic spheres are Ni1 0.80, Ni2 0.59, Ni3 0.52 μB.", "The easy axis is c. Spins at right angles to it, along a, cost 0.0195 meV per magnetic atom more, so K = 0.253 MJ/m³, to within about 0.038 from the k-points and how they are summed.", "In meV per magnetic atom, the energy along a less that along c is made of +0.0138 from spin–orbit coupling in second variation with smearing, +0.0059 from removing the smearing and −0.0002 from the dipolar fields between the atoms (without a sample's shape). Half the change in each element's spin–orbit energy is Ni +0.0132, Ge +0.0001. That splits what two elements cause together equally between them, and would add up to the first part if second order were exact.", "Orbital moments are means over a site's atoms, projected on orthogonalised (Löwdin) atomic orbitals, in second variation, and positive where parallel to the atom's spin.", "The dipolar part is summed over the spin density of the run without spin–orbit coupling. It leaves out each atom's field on itself, taking an atom to be all the points that lie nearest to it.", "In its projected form, r²SCAN sees the spin density only along the direction that is being tested, so a tilt of the spins away from that direction has no exchange field. Symmetry lets the spins cant when they lie along some of these directions. The projected form leaves out the energy of that canting, which can exceed the whole anisotropy, and reverse its sign.", "The finest k-mesh has 15,552 points. The directions' energies are summed on it by tetrahedra, which have no smearing but converge more slowly with the k-mesh. The density, the spin and orbital moments and the elements' shares have a Gaussian smearing of 0.1 eV. The PAW data and the cutoff, of 528 eV, are the defaults of the DFT code.", "The remaining notes are on the crystal's structure and ground state.", "Another structure of this formula, one from Alexandria in space group Fm-3m, lies 32 meV per atom below the crystal."]}, "run_times": {"this_property": ["r²SCAN single point (8 atoms, 576 k-points, spin-polarised): 25 s on 4 vCPUs (Intel Xeon).", "NumPy and SciPy, dipolar sum over the spin density: 3 s on 4 vCPUs (Intel Xeon).", "r²SCAN single point with force-theorem magnetic anisotropy, continued from the converged state, 2 runs (8 atoms, 576 k-points, spin-polarised): 2.9 min (4,608-point k-mesh for the non-self-consistent bands) and 6.5 min (15,552-point k-mesh for the non-self-consistent bands) on 4 vCPUs (Intel Xeon).", "Together these used 40 vCPU-minutes."]}}